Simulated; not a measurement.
{"property": "capture of carriers at a defect's level", "host": "4H-SiC", "formula": "SiC", "space_group": "P6_3mc", "defect": "Al on a site of Si next to a vacancy of Si", "symbol": "Al_Si–v_Si", "level": "(-1/-2)", "lies_on": "the hexagonal site of Si and the quasi-cubic site of Si", "series": ["Capture at the levels of Al_Si–v_Si in 4H-SiC", "Capture at the (-1/-2) level of Al_Si in 4H-SiC, alone and with a neighbouring defect", "Capture at the (-1/-2) level of v_Si in 4H-SiC, alone and with a neighbouring defect"], "method": "Every value is calculated by DFT, and not measured, in our plane-wave PAW DFT code. Each is under its method's name: the screened hybrid HSE06; DD-r²SCAN, which is r²SCAN with a share of 1/ε∞ = 0.151 of unscreened exact exchange; the middle-range hybrid HISS; or plain r²SCAN, whose gap is too narrow. The cell has 160 sites, on r²SCAN's lattice, with a shifted 2×2×2 k-mesh and smooth cutoffs centred on 390 eV (HSE06, DD-r²SCAN, HISS and r²SCAN). Each charge's start came from a search of many sites, shapes and spins in r²SCAN and HSE06, on an earlier build. HSE06 relaxed those starts. To find two states that a downhill path joins, one charge's structure is then given the other charge and relaxed. Each method relaxed both states at those spins, and followed each along the line through the minima, with closed shells kept unpolarised. Lower electronic states were searched for at both minima's structures, and not at the other points. The points take a looser SCF tolerance than the default, which moved a test's energy by under 0.2 meV. Where the carrier leaves its orbital on the defect, the difference of the two curves is extended as a straight line. Levels have Kumagai and Oba's correction (Phys. Rev. B 89, 195205), and count from that method's own band edges. The ions beyond the cell are added, as a second vibration that a point charge displaces, to the relaxation energies, Huang–Rhys factors, light, barriers and cross-sections. Cross-sections follow Alkauskas, Yan and Van de Walle (Phys. Rev. B 90, 075202), on each method's anharmonic curves. All take HSE06's electron–phonon coupling with the bands within 26 meV of the edge, uncorrected for the cell's charge, and a point charge's Sommerfeld factor at HSE06's harmonic mean mass. That analysis is by our own code. There is no spin–orbit coupling, dispersion term, vibrational entropy or narrowing of the gap by vibrations.", "lab_check": {"result": "This kind missed most of the marks that were set before it was compared with measurements. Only its levels passed. The figures are HSE06's, mostly for Si, Ge and GaN, and no gate oxide or silicon nitride was checked.", "levels": "Passed in HSE06 and DD-r²SCAN, and missed in the other two. 55 of 57 were found, and missed by 0.13 eV on average (10% of the gap), and by up to 0.67. DD-r²SCAN's missed by 0.13, HISS's by 0.18 and r²SCAN's by 0.28. Differences within a host missed by 0.14 eV, which is 90% of their mean size, though those over 0.2 eV had the right sign in 93% of pairs. The only three in oxides (Ga₂O₃ and ZnO) were all about 0.4 eV too shallow (34 to 71% of their depth). HSE06's gaps of GaN and AlN are 8% too narrow, and the other hybrids' 5 to 16% too wide. Oxides' gaps may be further off.", "relaxation_energies": "Missed. 20 were too large by 0.17 eV on average (53% of the measured mean), as an offset and not a factor, and the other hybrids' were larger still. In GaN about 0.07 eV of that comes from how the measured ones are defined. Changes within a host were good to 28%, and those over 0.1 eV had the right sign in 96% of pairs. Ten phonon energies were 37% too low, largely as they leave out the ions beyond the cell.", "light": "Missed. All 16 energies were too low, by 0.45 eV on average (17%; DD-r²SCAN's missed by 12% and HISS's by 11%) and by up to 1.3 in ZnO, though changes over 0.2 eV within a host all had the right sign. Ten widths in GaN were within 11% on average, but their order was unreliable.", "cross_sections": "Missed badly. 30 of 44 got a value. The 16 that release under three times their relaxation energy were off by a median factor of 10, and by up to 10⁵. The other 14 were off by a median factor of about 6,000, and by up to 10¹⁰ or more, nearly all too low, as were all 7 at attractive centres.", "barriers": "Missed. The cross-sections' own had a value for only 11, which missed by 0.02 eV on average, or as much as their size. Of the 16 classical barriers on the curves, 8 were under 0.1 eV, and the rest were 0.12 to 2.3 eV. So a high barrier or a small cross-section here doesn't show that the real capture is slow."}, "known_error": "A random sample, of 69 levels of 25 defects, was repeated in HSE06 in a cell about twice as large, at one k-point. In gaps over 2 eV the levels moved by 0.3% of the gap on average, the relaxation energies by 1.5% of their mean and the barriers by 5% of theirs. In narrower gaps those were 1.3%, 7% and 27%, the last mostly in a few cases. Cross-sections typically moved under twofold, but at worst by over 10⁵ (in Ge). By the later, fuller set of those repeats, about one in nine distances between the minima, and one in seven Huang–Rhys factors, moved by 10% or more. Searching 26 crossings in all coordinates changed their barriers by about 20% of their mean, and lowered 5 by over 0.1 eV. In a small cell, VASP's HSE06 repeated 172 sums of the two relaxation energies to 0.3% of their mean in the wider gaps, and to 0.5% in the narrower. In one more it ended in another electronic state, and was 55% higher. A barrier that rests on an extended curve is rough. Searching 61 defects again, with three times the random moves, found a lower state at 7 of their 183 stable charges (4%).", "definitions": "Q is the mass-weighted distance along the straight line from the higher charge's minimum (x = 0) to the lower's (x = 1). A charge's relaxation energy is its energy at the other's structure above its own minimum. Its phonon energy is from the cell's curvature along Q about that minimum, and its Huang–Rhys factor counts the phonons in its relaxation. A barrier on the curves is the least classical energy at which the two states meet, with the carrier at its band's edge. Tunnelling or a crossing off the line can make a real activation energy far lower, and a repulsive centre's field adds to it. Marcus's is (released − λ)²/4λ, for the mean relaxation energy λ, where the two are within twofold. A capture is inverted if it releases more than the final charge's relaxation energy. Light's energies are vertical ones, between the level and that band's edge. They're given where they lie in the gap and both charges keep the carrier on the defect, and don't show that it glows. A width is at half height, for a Gaussian. It takes one vibration along the line for all those in the cell, and so is narrower than they would give wherever soft and stiff ones both take part. A cross-section is for direct capture by many phonons alone, into one final structure, and is the coefficient over √(3kT/m), with the density-of-states mass. It leaves out capture through excited or hydrogen-like states, other vibrations, Auger capture and light, so a real one can be far larger. The carrier is taken to be in its band, though many oxides trap holes by themselves. A host's atom between the sites, with an empty site beside it, has sometimes just swung aside by about 1 Å, with its bonds whole. A small v is a vacancy.", "notes_with_values_in_HSE06_unless_they_name_another_method": ["Some of these results are doubtful; see the notes after them."], "band_gap_eV": {"HSE06": 3.14, "DD-r²SCAN": 3.5, "HISS": 3.68, "r²SCAN": 2.61}, "level_above_valence_band_eV": {"HSE06": 1.7, "DD-r²SCAN": 1.89, "HISS": 2.18, "r²SCAN": 1.3}, "distance_between_the_minima_u½Å": {"HSE06": 0.64, "DD-r²SCAN": 0.65, "HISS": 0.68, "r²SCAN": 0.59}, "longest_move_of_an_atom_Å": {"HSE06": 0.06, "DD-r²SCAN": 0.06, "HISS": 0.07, "r²SCAN": 0.05}, "part_of_each_relaxation_energy_from_ions_beyond_the_cell_eV": 0.09, "states": [{"charge": -1, "net_spin_μB": 2, "structure_in_HSE06": "One Al lies on a 4-fold site of Si, with 4 C at 1.95 to 2.01 Å. A 4-fold site of Si is empty, 3.05 Å from the Al.", "relaxation_energy_eV": {"HSE06": 0.23, "DD-r²SCAN": 0.24, "HISS": 0.26, "r²SCAN": 0.21}, "phonon_energy_meV": {"HSE06": 54, "DD-r²SCAN": 55, "HISS": 56, "r²SCAN": 55}, "Huang_Rhys_factor": {"HSE06": 3.4, "DD-r²SCAN": 3.5, "HISS": 3.8, "r²SCAN": 3.0}}, {"charge": -2, "net_spin_μB": 3, "structure_in_HSE06": "One Al lies on a 4-fold site of Si, with 4 C at 1.93 to 2.02 Å. A 4-fold site of Si is empty, 3.04 Å from the Al.", "relaxation_energy_eV": {"HSE06": 0.23, "DD-r²SCAN": 0.24, "HISS": 0.26, "r²SCAN": 0.22}, "phonon_energy_meV": {"HSE06": 54, "DD-r²SCAN": 55, "HISS": 56, "r²SCAN": 56}, "Huang_Rhys_factor": {"HSE06": 3.4, "DD-r²SCAN": 3.5, "HISS": 3.8, "r²SCAN": 3.0}}], "electron_capture": {"reaction": "Al_Si–v_Si(-1) + e⁻ → Al_Si–v_Si(-2)", "centre": "repulsive", "energy_released_eV": {"HSE06": 1.44, "DD-r²SCAN": 1.61, "HISS": 1.5, "r²SCAN": 1.31}, "Marcus's_barrier_eV": {"HSE06": 1.56, "DD-r²SCAN": 1.93, "HISS": 1.48, "r²SCAN": 1.39}, "emitted_light_eV": {"HSE06": 1.21, "DD-r²SCAN": 1.37, "HISS": 1.25, "r²SCAN": 1.09}, "its_width_at_0_K_eV": {"HSE06": 0.32, "DD-r²SCAN": 0.33, "HISS": 0.33, "r²SCAN": 0.31}, "absorbed_light_that_frees_the_carrier_eV": {"HSE06": 1.68, "DD-r²SCAN": 1.85, "HISS": 1.77, "r²SCAN": 1.52}, "doubts_on_the_cross_section": "In HSE06 the capture releases over three times its relaxation energy, where one vibration gives far too little, and other routes usually take over.", "direct_multiphonon_cross_section_at_300_K_cm²": {"HSE06": "under 1e-24", "DD-r²SCAN": "under 1e-24", "HISS": "under 1e-24", "r²SCAN": "under 1e-24"}, "in_HSE06": {"coupling_eV_per_u½Å": 0.0045, "coupling_taken_at": "Al_Si–v_Si(-2)", "Sommerfeld_factor_at_300_K": 0.014}}, "hole_capture": {"reaction": "Al_Si–v_Si(-2) + h⁺ → Al_Si–v_Si(-1)", "centre": "attractive", "energy_released_eV": {"HSE06": 1.7, "DD-r²SCAN": 1.89, "HISS": 2.18, "r²SCAN": 1.3}, "barrier_on_the_curves_eV": {"HSE06": "over 2.5", "DD-r²SCAN": "over 2.5", "HISS": "over 2.5"}, "Marcus's_barrier_eV": {"HSE06": 2.29, "DD-r²SCAN": "over 2.5", "HISS": "over 2.5", "r²SCAN": 1.37}, "emitted_light_eV": {"HSE06": 1.46, "DD-r²SCAN": 1.65, "HISS": 1.91, "r²SCAN": 1.09}, "its_width_at_0_K_eV": {"HSE06": 0.32, "DD-r²SCAN": 0.33, "HISS": 0.34, "r²SCAN": 0.31}, "absorbed_light_that_frees_the_carrier_eV": {"HSE06": 1.93, "DD-r²SCAN": 2.13, "HISS": 2.44, "r²SCAN": 1.52}, "doubts_on_the_cross_section": "In HSE06 the capture releases over three times its relaxation energy, where one vibration gives far too little, and other routes usually take over. With the coupling at Al_Si–v_Si(-2) instead, HSE06 gives 4.5e-23 cm². An attractive centre often captures much faster through its hydrogen-like states.", "direct_multiphonon_cross_section_at_300_K_cm²": {"HSE06": 2e-24, "DD-r²SCAN": "under 1e-24", "HISS": "under 1e-24", "r²SCAN": 2.2e-21}, "in_HSE06": {"coupling_eV_per_u½Å": 0.0045, "coupling_taken_at": "Al_Si–v_Si(-1)", "Sommerfeld_factor_at_300_K": 27.0, "coefficient_at_300_K_cm³_per_s": 1.8e-17, "cross_section_cm²": {"150 K": 2e-24, "450 K": 4.1e-24}, "its_activation_energy_near_300_K_eV": 0.03}}, "agreement_between_methods": {"the_level_lies": {"in the gap's upper half": "HSE06, DD-r²SCAN and HISS", "in the gap's lower half": "r²SCAN"}, "the_lower_barrier_on_the_curves_is": {"the electron's": "HSE06, DD-r²SCAN, HISS and r²SCAN"}, "the_electron's_capture_is": {"inverted": "HSE06, DD-r²SCAN, HISS and r²SCAN"}, "the_hole's_capture_is": {"inverted": "HSE06, DD-r²SCAN, HISS and r²SCAN"}, "range_of_λ_among_the_hybrids_as_percent_of_its_mean": 11}, "atoms_in_HSE06": {"bonds_and_near_distances_that_change_most_Å_from_-1_to_-2": ["C6–C5 3.417 → 3.314", "C6–C7 3.441 → 3.351", "C5–C7 3.432 → 3.344", "C1–Si1 1.824 → 1.800", "Si2–C1 1.824 → 1.800", "C1–Al1 1.947 → 1.926", "Si4–C6 1.854 → 1.833", "Si3–C5 1.854 → 1.833", "Si5–C7 1.851 → 1.836"], "shortest_distances_between_a_vacancy's_neighbours_Å": ["C–C 3.31 → 3.28 (3.09 in the perfect crystal)", "C–C 3.31 → 3.28 (3.09 in the perfect crystal)", "C–C 3.42 → 3.31 (3.08 in the perfect crystal)", "C–C 3.43 → 3.34 (3.08 in the perfect crystal)", "C–C 3.41 → 3.38 (3.09 in the perfect crystal)", "C–C 3.44 → 3.35 (3.08 in the perfect crystal)"], "columns": "atom | place at x = 0, in Å from the defect's middle | move to x = 1, in Å | moments at x = 0 and 1, in μB | Bader charges likewise", "nearest_atoms": ["Al1 | 0.00 0.90 1.23 | 0.00 -0.02 0.01 | -0.03 0.04 | 2.38 2.38", "C1 | 0.00 -0.99 0.78 | 0.00 0.00 0.01 | -0.46 0.54 | -2.20 -2.35", "C2 | -1.63 1.82 0.63 | 0.00 0.00 0.00 | 0.00 0.00 | -2.92 -2.92", "C3 | 1.63 1.82 0.63 | 0.00 0.00 0.00 | 0.00 0.00 | -2.92 -2.92", "C4 | 0.00 0.87 3.24 | 0.00 0.01 0.01 | -0.03 0.02 | -2.88 -2.90", "C5 | 1.71 -1.88 -1.92 | -0.05 0.03 0.01 | 0.57 0.45 | -2.27 -2.41", "C6 | -1.71 -1.89 -1.91 | 0.05 0.03 0.01 | 0.57 0.45 | -2.27 -2.41", "C7 | 0.00 1.09 -1.92 | 0.00 -0.04 0.01 | 0.58 0.50 | -2.26 -2.35", "Si2 | -1.56 -1.82 1.26 | 0.02 0.01 0.00 | -0.04 0.06 | 2.87 2.87", "Si3 | 1.53 -1.78 -3.76 | 0.00 0.00 0.02 | 0.05 0.04 | 2.87 2.87", "Si4 | -1.53 -1.78 -3.76 | 0.01 0.00 0.02 | 0.05 0.04 | 2.87 2.87", "Si5 | 0.00 0.88 -3.75 | 0.00 -0.01 0.02 | 0.06 0.04 | 2.87 2.87"]}, "curves_in_HSE06": {"columns": "x | Q in u½Å | the cell's energy in eV above its own minimum, of Al_Si–v_Si(-1) | of Al_Si–v_Si(-2). Brackets mark a point that the curve leaves out, as one charge's electrons are changing their state there or before it, and a dash one that wasn't obtained.", "points": ["-4.23 | -2.73 | 2.597 | 3.901", "-3.10 | -2.00 | 1.398 | 2.413", "-2.03 | -1.31 | 0.600 | 1.323", "-0.98 | -0.63 | 0.140 | 0.568", "0.00 | 0.00 | 0.000 | 0.146", "0.25 | 0.16 | 0.009 | 0.082", "0.50 | 0.32 | 0.036 | 0.037", "0.75 | 0.48 | 0.082 | 0.009", "1.00 | 0.64 | 0.145 | 0.000", "1.98 | 1.28 | 0.567 | 0.140", "3.03 | 1.95 | 1.316 | 0.600", "4.09 | 2.64 | 2.378 | 1.400", "5.22 | 3.36 | 3.788 | 2.599"]}, "host_crystal": {"primitive_cell_Å": ["3.0779 0.0000 0.0000", "-1.5390 2.6655 0.0000", "0.0000 0.0000 10.0772"], "supercell_matrix": [[0, 4, 0], [2, -1, -1], [-5, -2, 0]], "nearest_image_Å": 12.3, "means_over_directions_in_r²SCAN": {"optical_permittivity": 6.64, "static_permittivity": 10.0, "mean_longitudinal_optical_phonon_meV": 121}, "masses_of_one_band_and_valley_in_HSE06": {"electron": {"density_of_states": 0.35, "harmonic_mean": 0.34}, "hole": {"density_of_states": 1.6, "harmonic_mean": 0.68}}}, "notes_on_the_results": {"notes_with_values_in_HSE06_unless_they_name_another_method": ["The search for starts, in HSE06 or r²SCAN, met a state well under its own lowest Al_Si–v_Si(-1), at this charge or another, in which the host had rearranged further or another defect had formed. That state wasn't taken as a start.", "In the search for starts Al_Si–v_Si(-1) had another spin within 0.1 eV, so its spin is undecided.", "Al_Si–v_Si(-1) has opposed moments, and may be a broken-symmetry stand-in for its true spin state.", "In the search for starts this pair at -1 and -2 lay above its separated parts at every Fermi level, so there it isn't bound, and would last only while they can't move."]}, "run_times": ["HSE06 relaxation and search for lower electronic states in our DFT code, 3 runs (159 atoms): 25 to 35 s each on one H100.", "HSE06 in our DFT code: both charges' relaxations, the points of both curves, and the searches for lower electronic states (159 atoms): 243 s on one H100.", "HSE06 relaxation of the perfect supercell, and band edges in the primitive cell, in our DFT code (160 atoms): 12 s on one H200.", "HSE06 electron–phonon couplings with the band edges in our DFT code (159 atoms): 115 s on one H100.", "DD-r²SCAN in our DFT code: both charges' relaxations, the points of both curves, and the searches for lower electronic states (159 atoms): 208 s on one H100.", "DD-r²SCAN relaxation of the perfect supercell, and band edges in the primitive cell, in our DFT code (160 atoms): 15 s on one H100.", "HISS in our DFT code: both charges' relaxations, the points of both curves, and the searches for lower electronic states (159 atoms): 228 s on one H100.", "HISS relaxation of the perfect supercell, and band edges in the primitive cell, in our DFT code (160 atoms): 33 s on one H200.", "r²SCAN in our DFT code: both charges' relaxations, the points of both curves, and the searches for lower electronic states (159 atoms): 1,008 s on 32 vCPUs (AMD EPYC 9755).", "r²SCAN relaxation of the perfect supercell, and band edges in the primitive cell, in our DFT code (160 atoms): 17 s on 32 vCPUs (AMD EPYC)."]}